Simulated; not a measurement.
{"formula": "BaCa2Au2", "space_group": "I4/mmm", "property": "relaxed structure and formation energy", "method": {"name": "r²SCAN", "program": "our DFT code", "known_error": "On alloys and other crystals with few anions or none in our tests, it missed measured formation enthalpies by 0.05 eV per atom and volumes by 1.5% on average. Its competing phases and elements may have used any of our builds. Put on one zero, their energies agreed within 0.13 meV per atom in nine of ten, but about one magnetic run in fifty ended in another state."}, "notes": ["A learned potential took the relaxation's first steps, and DFT finished it. No distortion of lower symmetry was looked for, except any that an order of spins or orbitals brings, so the crystal may be unstable against one.", "The values with spin–orbit coupling rest on a further run, with no atom moved. All the others leave it out. In our tests on six compounds, our DFT code and VASP differed by 0.01 eV per atom on average in the coupling's effect on the formation energy.", "The hull is built from a list of measured and predicted phases of these elements, in the same method. Most of those were relaxed by a learned potential and then loosely by DFT, which in a few left the potential's cell as it was.", "In our tests the cohesive energies of 22 transition metals missed by 0.4 eV per atom on average, and a compound carries its elements' errors in proportion.", "The states at the Fermi level are averaged over about 0.1 eV.", "The formation energy is relative to bcc Ba, fcc Ca and fcc Au.", "Our list of phases has no other structure of this formula, so none was compared."], "values": {"formation_energy_eV_per_atom": -0.644, "energy_above_hull_meV_per_atom": 77, "cohesive_energy_eV_per_atom": 3.25, "band_gap_eV": 0.0, "states_at_fermi_level_per_eV_per_atom": 0.57, "unenhanced_sommerfeld_coefficient_mJ_per_K2_per_mol_of_atoms": 1.33, "density_g_per_cm3": 6.51, "volume_Å3_per_atom": 31.17, "magnetic_order": "none", "formation_energy_with_spin_orbit_eV_per_atom": -0.655, "band_gap_with_spin_orbit_eV": 0.0, "states_at_fermi_level_with_spin_orbit_per_eV_per_atom": 0.59, "dimensions_of_bonding": 3, "is_polar": false, "nearest_neighbours_Å": {"Au–Au": 2.9, "Ca–Au": 3.06, "Ba–Au": 3.71}, "neighbours": {"Ba": "8 Au at 3.71 Å and 8 Ca at 4.12 Å", "Ca": "4 Au at 3.06 Å, 4 Ca at 3.42 Å and 4 Ba at 4.12 Å [distorted cuboctahedron]", "Au": "1 Au at 2.90 Å, 4 Ca at 3.06 Å and 4 Ba at 3.71 Å"}, "lowest_mixture_of_other_formulas": [{"formula": "Ca3Au2", "space_group": "R-3", "share_of_atoms": 0.5, "formation_energy_eV_per_atom": -0.747, "structure_is_by_analogy": true}, {"formula": "Ba2Ca3Au4", "space_group": "P2_1/c", "share_of_atoms": 0.3, "formation_energy_eV_per_atom": -0.783, "structure_is_from": "Alexandria"}, {"formula": "Ba2Au", "space_group": "Fd-3m", "share_of_atoms": 0.2, "formation_energy_eV_per_atom": -0.562, "structure_is_from": "Alexandria"}], "energy_above_that_mixture_meV_per_atom": 77}, "structure": {"cell": {"a": 4.833, "c": 13.344}, "sites": [["Ba", "2a", 0, 0, 0], ["Ca", "4d", 0, 0.5, 0.25], ["Au", "4e", 0, 0, 0.3912]], "relaxed_in": "r²SCAN", "before_relaxation": {"source": "a calculated one from the Alexandria database", "space_group": "I4/mmm", "cell": {"a": 4.871, "c": 13.441}, "sites": [["Ba", "2a", 0, 0, 0], ["Ca", "4d", 0, 0.5, 0.25], ["Au", "4e", 0, 0, 0.3905]]}}, "notes_on_the_results": {"notes": ["No lower state came from starting with parallel spins."]}, "run_times": {"relaxation_and_ground_state": ["The learned potential PET-MAD, first guess at the structure, which DFT may not use (5 atoms): 16 s on 4 vCPUs (AMD EPYC).", "Our DFT code, r²SCAN single point, 5 runs (5 atoms): from 9 s (200 k-points, light settings) to 18 s (200 k-points, spin-polarised, light settings) on 4 vCPUs (Intel Xeon), summing to 69 s.", "Our DFT code, r²SCAN relaxation (5 atoms, 243 k-points, 5 steps): 13 s on 4 vCPUs (Intel Xeon).", "Our DFT code, r²SCAN relaxation (5 atoms, 576 k-points, 5 steps): 11 s on 16 vCPUs (Intel Xeon).", "Our DFT code, r²SCAN single point with band energies (5 atoms, 256 k-points, bands at 153 k-points): 29 s on 4 vCPUs (Intel Xeon).", "Our DFT code, r²SCAN single point with density of states (5 atoms, 147 k-points, 1,176-point k-mesh for the density of states): 23 s on 4 vCPUs (Intel Xeon).", "Our DFT code, r²SCAN+SOC single point with density of states (5 atoms, 147 k-points, 1,176-point k-mesh for the density of states): 16 s on 16 vCPUs (Intel Xeon).", "Together these used 17 vCPU-minutes."]}}